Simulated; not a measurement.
{"formula": "NbFeP", "space_group": "Pnma", "property": "surface energy and work function", "of": {"face": "(1 0 0)", "terminations": ["half a plane of Nb, with Nb at 0.25 Å beneath it as cut", "half a plane of Nb, with Fe at 0.74 Å beneath it as cut"]}, "method": {"name": "r²SCAN on a slab", "program": "dft", "known_error": "In our r²SCAN tests, work functions were 0.2 eV too low on average and up to 0.7 (37 faces of 16 crystals), and five elements' mean surface energies within 21% of measurement; compounds' are untested."}, "notes": ["The slab has no spin, so any moment that Fe would take up at the face is left out.", "The surface stress is rough: in our test on one face of a metal, it went from 0.8 to 1.9 N/m with the mesh and the thickness.", "The cut leaves half of one plane on each side, and a face that ends in a whole plane can have very different values.", "The cut breaks 24.3 Nb–Fe (2.72 to 2.85 Å), 18.3 Nb–P (2.58 to 2.59 Å), 12.2 Nb–Nb (3.04 to 3.22 Å), 8.1 Fe–Fe (2.63 Å) and 8.1 Fe–P (2.24 Å) bonds per nm², for the two new faces together.", "The slab's two sides differ, so its energy and stress are their means, and any pair of numbers is in the order of the terminations.", "The slab is bare and stoichiometric. A learned potential (PET-OMat) chose its cut and starting positions, from which r²SCAN relaxed it, with its middle held. A reconstruction may have been missed, and no other thickness was tried."], "structure": {"cell": {"a": 6.12, "b": 3.577, "c": 6.892}, "sites": [["Nb", "4c", 0.0201, 0.25, 0.1774], ["Fe", "4c", 0.1407, 0.25, 0.5628], ["P", "4c", 0.2792, 0.25, 0.8828]], "relaxed_in": "r²SCAN", "starting_structure": "a calculated one from the Materials Project", "slab": {"atoms": 48, "thickness_A": 12.2, "surface_cell": {"a": 3.58, "b": 13.78, "gamma": 90.0}}}, "values": {"mean_surface_energy_J_per_m2": 3.09, "work_function_eV": [3.71, 3.81], "mean_tensile_surface_stress_averaged_over_directions_N_per_m": 0.9, "outer_atoms_move_out_from_slab_middle_A": [{"Nb": -0.2}, {"Nb": -0.26}]}, "ground_state": {"method": "r²SCAN", "program": "dft", "energy_above_hull_meV_per_atom": 0, "magnetic_order": "none"}, "notes_on_the_results": {"notes": ["Another cut of this face gives 2.95 J/m², as the mean of its two sides."]}, "run_times": {"this_property": ["The learned potential PET-OMat, first guess at the structure, which DFT may not use (12 atoms): 10 s on 4 vCPUs (AMD EPYC).", "The learned potential PET-OMat, screening and relaxations of candidate slabs, 3 runs (at most 112 atoms): from 47 s (1 face) to 4.5 min (13 faces) on 16 vCPUs (AMD EPYC), summing to 6.2 min.", "r²SCAN relaxation in a fixed cell (60 atoms, 24 k-points, cell with vacuum, 5 steps): 5 s on one H100 GPU.", "r²SCAN single point (60 atoms, 48 k-points, cell with vacuum): 5 s on one H100 GPU.", "r²SCAN single point (12 atoms, 1,344 k-points): 2.4 min on 4 vCPUs (Intel Xeon Platinum 8375C).", "r²SCAN relaxation in a fixed cell, 3 runs (cell with vacuum): from 21 s (24 atoms, 66 k-points, 5 steps) to 1.9 min (48 atoms, 33 k-points, 8 steps) on 16 vCPUs (AMD EPYC), summing to 2.9 min.", "r²SCAN single point, 6 runs: from 17 s (12 atoms, 1,440 k-points) to 88 s (48 atoms, 64 k-points, cell with vacuum) on 16 vCPUs (AMD EPYC), summing to 3.6 min.", "Together these used 3.5 vCPU-hours and 9 s of an H100.", "These runs were for 4 cuts of its faces together."]}}